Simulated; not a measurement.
{"title": "Br₂ breaking its Br–Br bond, on bare Ge(100), with buckled dimers (p(2×2))", "sort": "an etchant's dissociation", "process": "chemical etching, by neutral molecules or atoms in a vacuum, with no ions, light or solvent", "equation": "the surface + Br₂(g) → 2 Br (each on 1 Ge)", "notation": "A star marks an atom that is bound to the rest of the solid, a dot a dangling bond, and (g) one molecule or atom in the gas.", "surface": "bare Ge(100), with buckled dimers (p(2×2)).", "molecules": ["Br₂, bromine"], "series": [{"series": "A molecule breaks one of its bonds on a bare surface (the surface: bare Ge(100), with buckled dimers (p(2×2)))", "what_changes": "the etchant", "here": "Br₂"}, {"series": "A molecule breaks one of its bonds on a bare surface (the etchant: Br₂)", "what_changes": "the surface and its site", "here": "bare Ge(100), with buckled dimers (p(2×2))"}], "method": {"slab": "The slab was cut from the bulk crystal, with 7 atomic layers and an H-capped back. The lowest 2 layers and their H are held. For this record DFT relaxed all but the 32 held atoms of the slab's 72 (Ge₅₆H₁₆), in a periodic cell of 11.31 by 11.31 Å at 90° (1.28 nm²) that is 27.5 Å high. The cell's sides and the held atoms' places were set beforehand, with our DFT code, another plane-wave PAW code.", "dft": "Plane-wave PAW DFT in VASP 6.6.1, with a cutoff of 500 eV, a 2×2 mesh of k-points shifted from Γ by 0.5 and 0.5 of a step, Gaussian smearing of 0.01 eV and a dipole correction. Each gas is one molecule in a box, at the same cutoff. The PAW datasets are VASP's Br_GW, Ge_GW, Ge_d and H_GW, whose projectors are applied in real space on slabs. Of an element's two, the one with the d shell as valence is for its atoms in the bonds that the search named, those that leave, those bound to N, O or F before the step, and a gas's. Structures were converged on r²SCAN+rVV10's own forces, to 0.045 eV/Å unless a doubt says otherwise, by our optimiser, in which a learned potential only chooses the next point. Each energy is then a single point from a fresh start, with its total moment held at a whole number. Where a closed shell on a slab had orbitals that polarise easily, or a narrow gap, a start with opposed moments was tried too, and a triplet if that won, if the gap was narrow or, in r²SCAN+rVV10, if one atom had filled and empty levels close together. A molecule with a small gap was tried at other total moments. Other methods began from r²SCAN+rVV10's moments, and on a slab kept an open shell's total. The lowest state is given, and that search can miss a lower one. The values in HSE06-D3(BJ), rev-vdW-DF2 and RPBE are such single points on r²SCAN+rVV10's structures, and not those methods' own minima or saddles. RPBE has no dispersion term, so can put a state that dispersion binds, as it does a large adsorbed molecule, far too high. Short launches in RPBE start each run, seed its spins, and print the charges of r²SCAN+rVV10's orbitals, which they then hold still. Their energies and forces, of which VASP can warn, aren't used. HSE06's exact exchange is on VASP's coarser grid (PRECFOCK = Fast), which by an estimate puts about 1% of such cases off by 0.02 to 0.05 eV, or over 10% of a small value.", "search": "Paths were searched with the potential PET-MAD (PET-MAD-S 1.6, learned from r²SCAN without spin), with D3(BJ) added. From 8 choices of reacting atoms it relaxed 80 poses with the bonds half made, tried to climb from 16 of them to saddles, and drove the bonds from 10 other starts, and found 10 paths, repeats included. The choices were of these sorts: with only Br drawn to Ge; with Br drawn to Ge and Br to Ge. One of the lowest paths was then tried in DFT. A lower path, or another reaction altogether, may exist. Any barrier between the gas and the path's start wasn't searched for in DFT. Beside those counts, a second search from 40 new starts, with another learned potential, offered DFT no further path. The lowest product was sought from poses of the whole gas, and then by 188 relaxations in another learned potential, with the fragments set down at random sites or as in like cases' products. DFT relaxed 4 of the forms that those searches gave. The times that are listed leave out those searches' runs on the potentials.", "zero_point_terms": "They are harmonic, from the vibrations of 6 atoms at and around the reacting bonds, with all the others held. DFT's are from central differences of 0.03 Å, which soften the turning of an X–H, so that a free H₂'s or HF's reads up to about 200i cm⁻¹. "}, "known_errors": ["This sort of step hasn't been checked against measurements. Where 17 saddles from the same search were set against experiments, mostly for small molecules on silicon and metals, r²SCAN+rVV10's energy from the gas was off by 0.38 eV on average (70% of their mean size), and too low in 16. These checks, and any counts of repeated searches, are from calculations in our DFT code, another code. The quickest 26 of 28 steps that were searched afresh in both codes had the same sort of outcome, though in one a search found only a part of the path. Their r²SCAN+rVV10 barriers and other energies differed by a mean 0.018 eV (under 2%), and by at most 0.05 eV but for two reaction energies (0.13 and 0.28 eV), whose searches probably found different products. The other 2 weren't compared.", "In a random 44 steps with a whole barrier, a harder search from another seed moved that by a mean 0.04 eV (3%), and lowered no highest saddle by over 0.05 eV, but in two it found only a barrier 0.3 or 0.5 eV (5 or 48%) higher. Of eight with a partial or stray path, it lowered one by 1.05 eV (75% of those barriers' mean). Of 11 with no barrier, it gave a saddle in one. ", "Energies are electronic ones, extrapolated to no smearing, with no zero-point, thermal or entropy terms and no spin–orbit coupling. They hold for this slab and coverage, and the slab's size wasn't varied for this case."], "doubts": ["The p(2×2) buckling stands in for the real face's closely related c(4×2)."], "reacting_bonds": {"mechanism_searched": "One Br–Br bond parts. The halves were drawn towards open atoms of the surface, but are free to end anywhere, or to part further.", "site_and_mechanism": "with only Br drawn to Ge", "bonds_to_break": ["Br73–Br74"], "pairs_that_the_search_drew_together": ["Ge50–Br73"]}, "outcome": "No barrier was found along this path. DFT followed it downhill to the reacted state. It starts 0.14 eV below the reactants apart, with the gas's nearest atom 4.0 Å from one of the surface's. The lowest product found is another form of 2 Br (each on 1 Ge).", "values": [{"quantity": "barrier from the path's start to its end", "definition": "No saddle was found, in r²SCAN+rVV10. The other methods didn't test that.", "eV": {"r²SCAN+rVV10": 0.0}}, {"quantity": "reaction energy", "definition": "The energy of the path's end less that of the reactants apart. It's negative where the step releases energy. The product is the minimum in which this path ends, and may not be the lowest.", "eV": {"r²SCAN+rVV10": -3.85, "HSE06-D3(BJ)": -3.87, "rev-vdW-DF2": -3.44, "RPBE": -2.92}, "agreement": "The slab's 3 methods with dispersion agree on the sign, and span 0.43 eV, or 11% of r²SCAN+rVV10's value. RPBE, without dispersion, has the same sign as r²SCAN+rVV10.", "zero_point_term_to_add_eV": {"r²SCAN+rVV10": 0.03}}, {"quantity": "reaction energy to the lowest product found", "definition": "The energy of the same bond's splitting, to the lowest product of a separate search over sites and conformers, which a learned potential proposed and DFT relaxed. No path to that product was calculated. This case's series take this value. In it Br73 is bonded to Ge50; Br74 is bonded to Ge53.", "eV": {"r²SCAN+rVV10": -4.06, "HSE06-D3(BJ)": -4.1, "rev-vdW-DF2": -3.61, "RPBE": -3.1}, "agreement": "The slab's 3 methods with dispersion agree on the sign, and span 0.49 eV, or 12% of r²SCAN+rVV10's value. RPBE, without dispersion, has the same sign as r²SCAN+rVV10."}], "notes": ["DFT's first path had no barrier, and ended on the surface, before anything left, at -3.77 eV from the reactants apart in r²SCAN+rVV10. It then tried the proposed paths whose products the potential put lower. This record gives the second path. The first's end, which may have reacted further, lies at -3.77 eV."], "states": {"about": "All of these are r²SCAN+rVV10's, unless a key names another method. An atom's number is its place in the cell, and a bonded neighbour is any atom within about 1.3 times the sum of the covalent radii, which at a saddle can be a mere contact. Energies count from the surface before the step, with any arriving gas far away. A slab's gap and edges are those of the whole thin slab at its k-points, surface states and underside included, so they aren't the material's own. Those points omit Γ, so they can overstate even the slab's gap, and serve only to compare states. Where a molecule has no bound empty level, its LUMO is a state of its box. The dipole is the whole cell's, and is positive where its positive end is on top. Bader's charges are left out where their basins were doubtful, and on a slab with covalent bonds between like atoms, where their signs can mislead. Hirshfeld's are on another scale, and are usually several times smaller. ", "in_order": [{"state": "the surface before the step", "is": "a minimum", "bonded_neighbours_Å": {"Ge50": "Ge47 2.53, Ge42 2.53, Ge53 2.53"}, "hirshfeld_charges_e": {"Ge50": -0.04}, "gap_eV": {"r²SCAN+rVV10": 0.41, "HSE06-D3(BJ)": 0.75}, "band_edges_from_the_vacuum_eV": {"r²SCAN+rVV10": {"highest_filled": -4.99, "lowest_empty": -4.58}, "HSE06-D3(BJ)": {"highest_filled": -5.09, "lowest_empty": -4.34}}, "dipole_e_Å": -0.16}, {"state": "the arriving gas", "is": "a molecule of Br₂", "lengths_Å": {"Br73–Br74": 2.29}, "bonded_neighbours_Å": {"Br73": "Br74 2.29", "Br74": "Br73 2.29"}, "hirshfeld_charges_e": {"Br73": 0.0, "Br74": 0.0}, "homo_lumo_gap_eV": {"r²SCAN+rVV10": 2.64, "HSE06-D3(BJ)": 3.7}}, {"state": "the path's start", "is": "no minimum, but the point from which DFT's free relaxation began, as the potential's search placed it", "energy_eV": -0.14, "lengths_Å": {"Br73–Br74": 2.29, "Ge50–Br73": 4.36}}, {"state": "the path's end", "is": "a minimum", "energy_eV": -3.85, "lengths_Å": {"Br73–Br74": 4.25, "Ge50–Br73": 2.34}, "bonded_neighbours_Å": {"Ge50": "Br73 2.34, Ge42 2.45, Ge47 2.46, Ge53 2.51", "Br73": "Ge50 2.34", "Br74": "Ge55 2.36"}, "hirshfeld_charges_e": {"Ge50": 0.08, "Br73": -0.13, "Br74": -0.15}, "gap_eV": {"r²SCAN+rVV10": 0.5, "HSE06-D3(BJ)": 0.84}, "dipole_e_Å": -0.53, "other_bonds_since_the_reactants": "Ge55–Br74 formed"}]}, "structures": {"about": "Positions in Å of the reacting groups and the atoms that hold them, with the vacuum along +z. The minima and saddles are r²SCAN+rVV10's. The slab is periodic in its plane, so two bonded atoms may be printed a cell apart.", "the path's start": "Ge42 7.22 7.10 14.07; Ge47 9.86 9.75 14.08; Ge50 8.92 8.04 15.70; Ge53 10.61 6.36 14.86; Ge55 12.00 10.62 14.88; Br73 9.21 8.34 20.04; Br74 9.83 10.25 18.95", "the path's end": "Ge42 7.06 7.01 14.00; Ge47 9.98 9.90 14.03; Ge50 9.02 7.94 15.16; Ge53 10.78 6.19 14.81; Ge55 11.93 10.76 15.28; Br73 8.68 8.16 17.46; Br74 11.10 11.65 17.30"}, "run_times": ["search for the step's paths with the learned potential PET-MAD and D3(BJ) (74 atoms): 912 s on 16 vCPUs (AMD EPYC).", "starts for a second search with the learned potential PET-MAD and D3(BJ) (74 atoms): 282 s on 8 vCPUs (AMD EPYC).", "searches for saddles and their ends with a learned potential, and not DFT (74 atoms): 34 s on one shared H100.", "r²SCAN+rVV10 relaxation in VASP, with the learned potential PET-MAD choosing the steps, 10 runs (72 to 74 atoms): 314 to 4,210 s each on 32 vCPUs (AMD EPYC, Intel Xeon).", "r²SCAN+rVV10 single point in VASP, after a rough start in RPBE, 14 runs (72 to 74 atoms): 1,138 to 2,426 s each on 32 vCPUs (AMD EPYC, Intel Xeon).", "r²SCAN+rVV10 relaxation of a molecule in VASP, with the learned potential PET-MAD choosing the steps (2 atoms): 223 s on 8 vCPUs (AMD EPYC).", "r²SCAN+rVV10 single point of a molecule in VASP, after a rough start in RPBE (2 atoms): 199 s on 8 vCPUs (AMD EPYC).", "r²SCAN+rVV10 search for saddles and their ends in VASP, with the learned potential PET-MAD choosing the steps, 2 runs (74 atoms): 3,042 to 15,918 s each on 32 vCPUs (AMD EPYC).", "rev-vdW-DF2 single point in VASP, after a rough start in RPBE, 4 runs (72 to 74 atoms): 1,196 to 1,390 s each on 16 vCPUs (AMD EPYC, Intel Xeon).", "RPBE single point in VASP, after a rough start in RPBE, 4 runs (72 to 74 atoms): 452 to 1,206 s each on 16 vCPUs (AMD EPYC, Intel Xeon).", "HSE06-D3(BJ) single point in VASP, after a rough start in RPBE, 4 runs (72 to 74 atoms): 665 to 2,411 s each on 32 vCPUs (AMD EPYC, Intel Xeon).", "rev-vdW-DF2 single point of a molecule in VASP, after a rough start in RPBE (2 atoms): 129 s on 8 vCPUs (Intel Xeon).", "RPBE single point of a molecule in VASP, after a rough start in RPBE (2 atoms): 41 s on 8 vCPUs (AMD EPYC).", "HSE06-D3(BJ) single point of a molecule in VASP, after a rough start in RPBE (2 atoms): 54 s on 8 vCPUs (Intel Xeon).", "r²SCAN+rVV10 force constants by finite differences in VASP, 3 runs (72 to 74 atoms): 3,245 to 6,092 s each on 32 vCPUs (AMD EPYC).", "r²SCAN+rVV10 force constants by finite differences in VASP (2 atoms): 281 s on 8 vCPUs (AMD EPYC)."]}